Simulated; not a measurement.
{"formula": "YSbSe3", "space_group": "P2_1/m", "property": "point defect", "of": {"defect": "interstitial H"}, "method": {"name": "r²SCAN+rVV10 supercell at one k-point, searched from several starting structures in PBEsol, corrected for its size, and set against HSE06's band edges", "program": "VASP 6.6.1, with our DFT code for the band edges and the permittivity, and pydefect 0.10.1 for the correction", "known_error": "Hydrogen's levels were 0.07 eV from measured ones on average in eight semiconductors; formation energies were 0.5 eV off for Schottky and Frenkel pairs, nearly all in halides, and a like calculation of neutral oxygen vacancies was 0.8 eV off."}, "notes": ["Charges from +1 to −1 were calculated, in a supercell of 50 atoms whose images lie 10.9 Å apart. There, at one mean-value k-point, away from Γ, VASP relaxed eleven defect structures with PBEsol, and then, with r²SCAN+rVV10, the best at each charge that the defect held. A relaxation stops, often at its first step in the second functional, once it is predicted to gain under 4 meV more in the first or 8 meV in the second, and that gain is counted. One that runs out of steps may have up to 50 meV left. The size correction (after Kumagai and Oba) uses a static permittivity of 8 to 28 by axis.", "H₂ is taken as no richer than at 1000 K and 1 bar, and all else is at 0 K.", "Only its likeliest places were calculated, so a lower one may have been missed. Only the nearest neighbours are listed, so longer bonds may be left out.", "The remaining notes are on the crystal's structure and ground state.", "Without spin–orbit coupling, a narrow gap in r²SCAN+rVV10 of a compound of Sb, Te, Hg or Tl can be too wide as well as too narrow."], "structure": {"cell": {"a": 7.237, "b": 4.044, "c": 9.69, "beta": 90.37}, "sites": [["Y", "2e", 0.0745, 0.25, 0.1839], ["Sb", "2e", 0.4128, 0.25, 0.7979], ["Se", "2e", 0.1, 0.25, 0.6569], ["Se", "2e", 0.4211, 0.25, 0.3424], ["Se", "2e", 0.7718, 0.25, 0.9921]], "relaxed_in": "r²SCAN+rVV10", "starting_structure": "a calculated one from the Alexandria database"}, "values": {"host_band_gap_eV": 1.33, "stable_charges": [1, -1], "transition_levels": [{"charges": "+1/-1", "above_valence_band_eV": 0.71, "below_conduction_band_eV": 0.63}], "formation_energy_with_fermi_level_at_valence_band_top_eV": {"+1": 0.88, "0": 1.82, "-1": 2.3}, "formation_energy_with_fermi_level_in_mid_gap_eV": 1.55, "growth_for_these_energies": {"favours_the_defect": "most", "chemical_potentials_from_elements_at_0_K_eV": {"H": -0.71}, "in_equilibrium_with": ["H₂ gas at 1000 K and 1 bar"]}}, "ground_state": {"method": "r²SCAN+rVV10", "program": "our DFT code", "energy_above_hull_meV_per_atom": 30, "magnetic_order": "none"}, "notes_on_the_results": {"notes": ["Aligned by the mean electrostatic potential, HSE06's valence-band top lies 0.14 eV below r²SCAN+rVV10's, and its conduction-band bottom 0.16 eV above r²SCAN+rVV10's, whose gap is 1.03 eV with the supercell's settings. These values leave out spin–orbit coupling, which narrows the ground state's gap by 0.05 eV. Unless it is said below, a deep level stays put while those edges move, so its depth changes by that edge's shift.", "The level (+1/−1) takes more than one electron at once (negative U), and there the charge 0 lies 0.23 eV higher.", "At a charge of +1, it has 1 Se at 1.48 Å. At a charge of −1, it has 2 Y at 2.09 Å.", "At a charge of 0 the defect can capture an electron from the conduction-band bottom, which frees 0.86 eV. Its luminescence isn't settled, since with the atoms held the charge of −1 didn't stay on the defect, so these numbers are only for information. The atoms then rearrange, by 9.9 amu^½ Å in mass-weighted distance, and give 1.01 eV to phonons, which is more than that, so it gives off no light. Of that relaxation, 0.04 eV is the correction for the cell's size, mostly for the ions' polarisation beyond it. The motion and its forces are only those within the cell. An atom moves by 1.5 Å or more, so that distance is too long if a like site lies nearer. By the forces that set off that motion, the phonons' mean energy is 25 meV, and so the Huang–Rhys factor is 40. The two states' parabolas cross 0.01 eV up, which is the classical barrier to capture without light. Any error in HSE06's gap passes into these energies. This capture is at the level (0/−1), 0.48 eV above the valence-band top and 0.86 eV below the conduction-band bottom. That isn't among the levels above, since the state at a charge of 0 misses being stable by 0.23 eV where it comes nearest. In that state, with one unpaired electron and 56% of the atoms' spin on one Sb, it has 1 Se at 1.49 Å."]}, "run_times": {"this_property": ["Our DFT code, r²SCAN single point, 2 runs (10 atoms): 13 s (36 k-points) and 20 s (140 k-points) on 4 vCPUs (AMD EPYC).", "Our DFT code, r²SCAN single point with band energies (10 atoms, 36 k-points, bands at 86 k-points): 12 s on 16 vCPUs (AMD EPYC).", "Our DFT code, r²SCAN single point with band energies, 2 runs (10 atoms, 36 k-points): 12 s (bands at 22 k-points) and 22 s (bands at 29 k-points) on 4 vCPUs (AMD EPYC).", "Our DFT code, HSE06 single point with band energies (10 atoms, 72 k-points, bands at 3 k-points): 4.0 min on 16 vCPUs (Intel Xeon).", "Our DFT code, r²SCAN single point with band energies (10 atoms, 72 k-points, bands at 4 k-points): 11 s on 4 vCPUs (Intel Xeon 6975P-C).", "Our DFT code, r²SCAN DFPT Γ-point phonons, permittivity and Born charges with their ground state (10 atoms, 96 k-points, further k-points of its own for the field's response): 68 s on 16 vCPUs (AMD EPYC).", "pydefect, finite-size charge corrections, 13 runs: 2 to 4 s each on 4 vCPUs, summing to 32 s.", "Its runs, timed or not, include those on the perfect crystal, and any on an element, but not those behind its hull of competing phases."]}}